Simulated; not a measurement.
{"formula": "Ca2MnAs2", "space_group": "Cmc2_1", "property": "relaxed structure and formation energy", "method": {"name": "r²SCAN", "program": "dft", "known_error": "On compounds other than oxides and halides in our tests, it missed measured formation enthalpies by 0.06 eV per atom and volumes by 1.6% on average. Its competing phases and elements may have used any of our builds. Put on one zero, their energies agreed within 0.13 meV per atom in nine of ten, but about one magnetic run in fifty ended in another state."}, "notes": ["A learned potential took the relaxation's first steps, and DFT finished it. No distortion of lower symmetry was looked for, except any that an order of spins or orbitals brings, so the crystal may be unstable against one.", "The hull is built from a list of measured and predicted phases of these elements, in the same method. Most of those were relaxed by a learned potential and then loosely by DFT, which in a few left the potential's cell as it was.", "In our tests the cohesive energies of 22 transition metals missed by 0.4 eV per atom on average, and a compound carries its elements' errors in proportion.", "A label such as Ca1 counts that element's sites, in the structure's order.", "Its gap is called direct or indirect in the zone of the magnetic cell, which is twice as large as the crystal's primitive cell and folds its bands.", "r²SCAN can choose the wrong magnetic order, or give one to a crystal that really has none."], "caution": "Some of these results are doubtful; see the notes after them.", "values": {"formation_energy_eV_per_atom": -1.172, "energy_above_hull_meV_per_atom": 0, "cohesive_energy_eV_per_atom": 3.8, "band_gap_eV": 1.32, "gap_is_direct": false, "least_direct_gap_eV": 1.55, "density_g_per_cm3": 3.87, "volume_Å3_per_atom": 24.43, "magnetic_order": "antiferromagnetic", "kind_of_order_is_decided_in_this_method": true, "net_moment_μB_per_formula_unit": 0.0, "dimensions_of_bonding": 3, "is_polar": true, "nearest_neighbours_Å": {"Mn–As": 2.53, "Ca–As": 2.89}, "neighbours": {"Ca1": "5 As (1 at 2.89, 2 at 3.00 and 2 at 3.04 Å) and 2 Mn at 3.14 Å [1 more As at 3.71 Å]", "Ca2": "5 As (1 at 2.95, 2 at 2.98 and 2 at 3.11 Å) [CaAs₅ square pyramid]", "Mn": "4 As (2 at 2.53, 1 at 2.64 and 1 at 2.69 Å) and 2 Ca at 3.14 Å [MnAs₄ tetrahedron, angles 102 to 113°]", "As1": "2 Mn at 2.53 Å (113° apart) and 4 Ca (1 at 2.89, 1 at 2.95 and 2 at 2.98 Å)", "As2": "2 Mn at 2.64 and 2.69 Å (124° apart) and 6 Ca (2 at 3.00, 2 at 3.04 and 2 at 3.11 Å)"}, "shortest_distances_of_other_pairs_Å": {"Ca–Ca": 3.65}, "lowest_mixture_of_other_formulas": [{"formula": "Ca14MnAs11", "space_group": "Iba2", "share_of_atoms": 0.612, "formation_energy_eV_per_atom": -1.348, "structure_is_from": "the Materials Project"}, {"formula": "CaMn2As2", "space_group": "P-3m1", "share_of_atoms": 0.353, "formation_energy_eV_per_atom": -0.918, "structure_is_from": "the Materials Project"}, {"formula": "Mn", "share_of_atoms": 0.035}], "energy_above_that_mixture_meV_per_atom": -23}, "structure": {"cell": {"a": 4.225, "b": 15.911, "c": 7.267}, "sites": [["Ca", "4a", 0, 0.0343, 0], ["Ca", "4a", 0, 0.2038, 0.3388], ["Mn", "4a", 0, 0.4058, 0.1506], ["As", "4a", 0, 0.1717, 0.7393], ["As", "4a", 0, 0.4387, 0.7953]], "relaxed_in": "r²SCAN", "before_relaxation": {"source": "a calculated one from the Alexandria database", "space_group": "Cmc2_1", "cell": {"a": 4.262, "b": 15.94, "c": 7.279}, "sites": [["Ca", "4a", 0, 0.0335, 0], ["Ca", "4a", 0, 0.2046, 0.3387], ["Mn", "4a", 0, 0.4066, 0.1513], ["As", "4a", 0, 0.1714, 0.7388], ["As", "4a", 0, 0.4375, 0.7939]]}}, "notes_on_the_results": {"notes": ["Through its 5 As, Ca1 shares edges with 6 Ca and 4 Mn, and corners with 11 Ca (Ca–As–Ca 110 to 143°) and 2 Mn. Through its 5 As, Ca2 shares edges with 4 Ca and 3 Mn, and corners with 11 Ca (Ca–As–Ca 97 to 143°) and 4 Mn. Through its 4 As, Mn shares edges with 7 Ca, and corners with 6 Ca and 4 Mn (Mn–As–Mn 113 to 124°).", "The formation energy is relative to fcc Ca, antiferromagnetic δ-Mn (lower in r²SCAN than its usual form) and black As (not its usual form).", "Another structure of this formula, one from our own calculations in space group Ibam, lies 1 meV per atom below the crystal, which counts as a tie, and its volume is about 2% smaller.", "Without a U, the gap in r²SCAN of a compound with moments on an open d shell can be several times too narrow."]}, "run_times": {"relaxation_and_ground_state": ["The learned potential PET-OMat, first guess at the structure, which DFT may not use (10 atoms): 8 s on 4 vCPUs (AMD EPYC).", "r²SCAN single point, 10 runs (spin-polarised): from 18 s (10 atoms, 48 k-points, light settings) to 70 s (10 atoms, 192 k-points) on 4 vCPUs (AMD EPYC), summing to 5.5 min.", "r²SCAN single point, 2 runs (20 atoms, spin-polarised): 14 s (24 k-points, light settings) and 30 s (90 k-points) on 16 vCPUs (AMD EPYC).", "r²SCAN relaxation, 2 runs (spin-polarised): 16 s (20 atoms, 24 k-points, 4 steps) and 18 s (10 atoms, 80 k-points, 5 steps) on 16 vCPUs (AMD EPYC).", "r²SCAN single point with band energies, 3 runs (20 atoms, 90 k-points, spin-polarised): from 57 s (bands at 22 k-points) to 1.9 min (bands at 76 k-points) on 16 vCPUs (AMD EPYC), summing to 3.8 min.", "Together these used 1.7 vCPU-hours."]}}